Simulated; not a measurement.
{"formula": "MgFeO(BO3)", "space_group": "Pnma", "property": "relaxed structure and formation energy", "method": {"name": "r²SCAN+U (U = 2.5 eV on Fe)", "program": "dft", "known_error": "On oxides and halides with a U in our tests, it missed measured formation enthalpies by 0.03 eV per atom and volumes by 1% on average. Its competing phases and elements may have used any of our builds. Put on one zero, their energies agreed within 0.13 meV per atom in nine of ten, but about one magnetic run in fifty ended in another state."}, "notes": ["A learned potential took the relaxation's first steps, and DFT finished it. No distortion of lower symmetry was looked for, except any that an order of spins or orbitals brings, so the crystal may be unstable against one.", "The hull is built from a list of measured and predicted phases of these elements, in the same method. Most of those were relaxed by a learned potential and then loosely by DFT, which in a few left the potential's cell as it was.", "The energies of the metals with a U, and of O₂, F₂ and Cl₂, each have a shift that is fitted to measured formation enthalpies.", "A label such as O1 counts that element's sites, in the structure's order.", "The formation energy is relative to hcp Mg, Fe's fitted energy, α-rhombohedral B and O₂'s fitted energy.", "Its gap is called direct or indirect in the zone of the magnetic cell, which is twice as large as the crystal's primitive cell and folds its bands.", "In our tests on oxides, the gap in r²SCAN with a U missed measured ones by 0.5 eV on average, and was about as often too wide as too narrow.", "r²SCAN+U can choose the wrong magnetic order, or give one to a crystal that really has none."], "values": {"formation_energy_eV_per_atom": -2.485, "energy_above_hull_meV_per_atom": 8, "band_gap_eV": 2.4, "gap_is_direct": false, "least_direct_gap_eV": 2.42, "density_g_per_cm3": 3.81, "volume_Å3_per_atom": 9.65, "magnetic_order": "antiferromagnetic", "kind_of_order_is_decided_in_this_method": true, "net_moment_μB_per_formula_unit": 0.0, "dimensions_of_bonding": 3, "is_polar": false, "nearest_neighbours_Å": {"B–O": 1.34, "Fe–O": 1.97, "Mg–O": 2.0}, "neighbours": {"Mg": "6 O at 2.00 to 2.16 Å [MgO₆ octahedron, angles 80 to 101°]", "Fe": "6 O at 1.97 to 2.15 Å [FeO₆ octahedron, angles 82 to 104°]", "B": "3 O (1 at 1.34 and 2 at 1.40 Å)", "O1": "3 Fe (2 at 1.97 and 1 at 2.02 Å) and 1 Mg at 2.07 Å", "O2": "1 B at 1.34 Å and 2 Mg at 2.00 Å", "O3": "1 B at 1.40 Å, 1 Mg at 2.14 Å and 2 Fe at 2.15 Å", "O4": "1 B at 1.40 Å, 1 Fe at 2.05 Å and 2 Mg at 2.16 Å"}, "shortest_distances_of_other_pairs_Å": {"Fe–Fe": 2.98, "Mg–Mg": 3.1, "Mg–Fe": 3.22}, "lowest_mixture_of_other_formulas": [{"formula": "Mg2B2O5", "space_group": "P2_1/c", "share_of_atoms": 0.643, "formation_energy_eV_per_atom": -2.932, "structure_is_from": "the Materials Project"}, {"formula": "Fe2O3", "space_group": "R-3c", "share_of_atoms": 0.357, "formation_energy_eV_per_atom": -1.703, "structure_is_from": "the Materials Project"}], "energy_above_that_mixture_meV_per_atom": 8}, "structure": {"cell": {"a": 9.279, "b": 3.099, "c": 9.394}, "sites": [["Mg", "4c", 0.1023, 0.25, 0.1858], ["Fe", "4c", 0.116, 0.25, 0.5721], ["B", "4c", 0.1678, 0.25, 0.8724], ["O", "4c", 0.008, 0.25, 0.3853], ["O", "4c", 0.0236, 0.25, 0.8665], ["O", "4c", 0.24, 0.25, 0.0031], ["O", "4c", 0.248, 0.25, 0.7465]], "relaxed_in": "r²SCAN+U (U = 2.5 eV on Fe)", "before_relaxation": {"source": "a calculated one from the Materials Project", "space_group": "Pnma", "cell": {"a": 9.352, "b": 3.13, "c": 9.492}, "sites": [["Mg", "4c", 0.1034, 0.25, 0.1892], ["Fe", "4c", 0.1179, 0.25, 0.5708], ["B", "4c", 0.1652, 0.25, 0.8744], ["O", "4c", 0.0097, 0.25, 0.3858], ["O", "4c", 0.0211, 0.25, 0.868], ["O", "4c", 0.238, 0.25, 0.0056], ["O", "4c", 0.246, 0.25, 0.7493]]}}, "notes_on_the_results": {"notes": ["Through its 6 O, Mg shares edges with 2 Mg and 2 Fe, and corners with 3 Fe and 5 B. Through its 6 O, Fe shares edges with 2 Mg and 4 Fe, and corners with 3 Mg and 3 B. Through its 3 O, B shares corners with 5 Mg and 3 Fe.", "No other structure of this formula was found to lie lower.", "Occupations of the d shells' natural orbitals, out of 1 for each spin, with U = 2.5 eV on Fe: Fe, majority 1.00 × 3, 0.99 × 2 and minority 0.28, 0.25, 0.09, 0.08, 0.07."]}, "run_times": {"relaxation_and_ground_state": ["The learned potential PET-OMat, first guess at the structure, which DFT may not use (28 atoms): 13 s on 4 vCPUs (AMD EPYC).", "r²SCAN+U single point (28 atoms, 32 k-points, spin-polarised): 4 s on one H100 GPU.", "r²SCAN+U single point, 14 runs: from 8 s (28 atoms, 32 k-points, light settings) to 1.7 min (56 atoms, 72 k-points, spin-polarised) on 4 vCPUs, summing to 6.3 min.", "r²SCAN+U single point (56 atoms, 16 k-points, spin-polarised, light settings): 30 s on 16 vCPUs (Intel Xeon).", "r²SCAN+U relaxation (28 atoms, 32 k-points, spin-polarised, 6 steps): 26 s on 4 vCPUs (AMD EPYC 9R45).", "r²SCAN+U relaxation (28 atoms, 144 k-points, spin-polarised, 8 steps): 6 s on one H100 GPU.", "r²SCAN+U relaxation (56 atoms, 16 k-points, spin-polarised, 6 steps): 26 s on 16 vCPUs (AMD EPYC).", "r²SCAN+U search for the lowest filling of the orbitals (28 atoms, 12 k-points, spin-polarised, light settings): 26 s on 4 vCPUs (AMD EPYC 9R45).", "r²SCAN+U single point with band energies (56 atoms, 72 k-points, bands at 57 k-points, spin-polarised): 66 s on 16 vCPUs (AMD EPYC).", "r²SCAN+U single point with band energies, 2 runs (56 atoms, 72 k-points, spin-polarised): 4 s (bands at 10 k-points) and 4 s (bands at 11 k-points) on one H100 GPU.", "Together these used 62 vCPU-minutes and 18 s of an H100."]}}